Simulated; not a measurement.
{"formula": "BaIr2Zn2", "space_group": "I4/mmm", "property": "relaxed structure and formation energy", "method": {"name": "r²SCAN", "program": "our DFT code", "known_error": "On alloys and other crystals with few anions or none in our tests, it missed measured formation enthalpies by 0.05 eV per atom and volumes by 1.5% on average. Its competing phases and elements may have used any of our builds. Put on one zero, their energies agreed within 0.13 meV per atom in nine of ten, but about one magnetic run in fifty ended in another state."}, "notes": ["A learned potential took the relaxation's first steps, and DFT finished it. No distortion of lower symmetry was looked for, except any that an order of spins or orbitals brings, so the crystal may be unstable against one.", "The values with spin–orbit coupling rest on a further run, with no atom moved. All the others leave it out. In our tests on six compounds, our DFT code and VASP differed by 0.01 eV per atom on average in the coupling's effect on the formation energy.", "The hull is built from a list of measured and predicted phases of these elements, in the same method. Most of those were relaxed by a learned potential and then loosely by DFT, which in a few left the potential's cell as it was.", "In our tests the cohesive energies of 22 transition metals missed by 0.4 eV per atom on average, and a compound carries its elements' errors in proportion.", "The states at the Fermi level are averaged over about 0.1 eV.", "The formation energy is relative to bcc Ba, fcc Ir and hcp Zn.", "Our list of phases has no other structure of this formula, so none was compared."], "structure": {"cell": {"a": 4.43, "c": 10.244}, "sites": [["Ba", "2a", 0, 0, 0], ["Ir", "4e", 0, 0, 0.3815], ["Zn", "4d", 0, 0.5, 0.25]], "relaxed_in": "r²SCAN", "before_relaxation": {"source": "a calculated one from the Open Quantum Materials Database", "space_group": "I4/mmm", "cell": {"a": 4.457, "c": 10.355}, "sites": [["Ba", "2a", 0, 0, 0], ["Ir", "4e", 0, 0, 0.3817], ["Zn", "4d", 0, 0.5, 0.25]]}}, "values": {"formation_energy_eV_per_atom": -0.262, "energy_above_hull_meV_per_atom": 98, "cohesive_energy_eV_per_atom": 4.11, "band_gap_eV": 0.0, "states_at_fermi_level_per_eV_per_atom": 0.2, "unenhanced_sommerfeld_coefficient_mJ_per_K2_per_mol_of_atoms": 0.46, "density_g_per_cm3": 10.78, "volume_Å3_per_atom": 20.11, "magnetic_order": "none", "formation_energy_with_spin_orbit_eV_per_atom": -0.246, "band_gap_with_spin_orbit_eV": 0.0, "states_at_fermi_level_with_spin_orbit_per_eV_per_atom": 0.17, "dimensions_of_bonding": 3, "is_polar": false, "nearest_neighbours_Å": {"Ir–Ir": 2.43, "Ir–Zn": 2.59, "Ba–Ir": 3.36}, "neighbours": {"Ba": "8 Ir at 3.36 Å and 8 Zn at 3.39 Å", "Ir": "1 Ir at 2.43 Å, 4 Zn at 2.59 Å and 4 Ba at 3.36 Å", "Zn": "4 Ir at 2.59 Å, 4 Zn at 3.13 Å and 4 Ba at 3.39 Å"}, "lowest_mixture_of_other_formulas": [{"formula": "BaIrZn3", "space_group": "Imma", "share_of_atoms": 0.381, "formation_energy_eV_per_atom": -0.393, "structure_is_from": "OQMD"}, {"formula": "BaIr2", "space_group": "P4_332", "share_of_atoms": 0.371, "formation_energy_eV_per_atom": -0.362, "structure_is_by_analogy": true}, {"formula": "Ir4Zn9", "space_group": "I4/mmm", "share_of_atoms": 0.248, "formation_energy_eV_per_atom": -0.305, "structure_is_from": "our own calculations"}], "energy_above_that_mixture_meV_per_atom": 98}, "notes_on_the_results": {"notes": ["No lower state came from starting with parallel spins.", "It has no gap, as the valence and conduction bands overlap, by at least 0.48 eV.", "With spin–orbit coupling it has no gap, as the valence and conduction bands overlap by at least 0.36 eV. Without it there is none, as they overlap by at least 0.48 eV. The two overlaps come from different k-points, so a change in them needn't all be the coupling's."]}, "run_times": {"relaxation_and_ground_state": ["The learned potential PET-MAD, first guess at the structure, which DFT may not use (5 atoms): 12 s on 4 vCPUs (AMD EPYC).", "Our DFT code, r²SCAN single point, 5 runs (5 atoms): from 8 s (5×5×5 k-mesh, spin-polarised) to 30 s (400 k-points, spin-polarised, light settings) on 4 vCPUs (Intel Xeon), summing to 77 s.", "Our DFT code, r²SCAN relaxation (5 atoms, 400 k-points, 6 steps): 15 s on 4 vCPUs (Intel Xeon).", "Our DFT code, r²SCAN single point with band energies, 3 runs (5 atoms, 512 k-points): from 10 s (bands at 21 k-points) to 20 s (bands at 199 k-points) on 4 vCPUs (Intel Xeon), summing to 44 s.", "Our DFT code, r²SCAN single point with band energies (5 atoms, 512 k-points, bands at 626 k-points): 9 s on 16 vCPUs (Intel Xeon).", "Our DFT code, r²SCAN single point with density of states (5 atoms, 243 k-points, 1,944-point k-mesh for the density of states): 22 s on 4 vCPUs (Intel Xeon).", "Our DFT code, r²SCAN+SOC single point with density of states (5 atoms, 243 k-points, 1,944-point k-mesh for the density of states): 37 s on 16 vCPUs (Intel Xeon).", "Our DFT code, r²SCAN+SOC single point with band energies (5 atoms, 243 k-points, bands at 12 k-points): 22 s on 4 vCPUs (Intel Xeon).", "Together these used 25 vCPU-minutes."]}}